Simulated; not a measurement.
{"material": "amorphous SiO₂/largely crystalline HfO₂ with an oxide layer of Nd", "family": "dipole layers between amorphous silica and largely crystalline hafnia", "design": {"dopant": "Nd", "codopant": null, "share": 50}, "added_cations_1e14_per_cm2": {"Nd": 7.26}, "method": "Learned potentials made this structure. NEP89 quenched the two films, and PET-MAD relaxed them, and then, with every mass set to 25 u, melted the middle of the stack at 5000 K, held it at 3200 K for 4.5 ps, cooled it to 1400 K in 9 ps and then to 100 K, and relaxed it. r²SCAN in our DFT code at 500 eV (PAW, Γ point, dipole correction) then relaxed it for up to 12 steps, towards 0.12 eV/Å. Atoms tagged 0 stayed where the potentials put them, and those tagged 2 moved as one body. The undoped stacks' and crystalline oxides' values were calculated beforehand in our DFT code, with the same PAW files. A threshold shift is the vacuum step of a blank, which is the same stack with a layer of HfO₂, less this stack's. The learned potential is poor for open 4f shells, so it melted La in place of Nd, and only the DFT relaxation tells the two apart. There Nd is trivalent, with its 4f electrons held in the core, so their levels are left out of the gap.", "check_against_measurements": "This method missed its check: for six elements, differences between mean shifts were 0.32 V off, where 0.25 was allowed and predicting no change gives 0.44. That supports a large change's direction, and not its size. The other quantities are unchecked. No measured shift was compared for Nd.", "limits": "There is no silicon channel, gate metal or fixed charge, and the layer was put at the interface by hand. The potentials have no explicit long-range electrostatics. PET-MAD's energies favour large dipoles more than r²SCAN's do, so it probably exaggerates differences between layers. The slab's free faces can set its gap. The melt's height is fixed by an assumed volume for each oxide, which the added thickness mostly repeats.", "note": "This is one small glass. Its step scatters from glass to glass by 0.6 to 1.2 V, depending on the layer, so only the mean of many is a prediction. A state's shares are as our DFT code divides it among the atoms, and another division would give other shares.", "caution": "Some of these results are doubtful; see the notes after them.", "zero_of_the_shifts": "The blank only adds HfO₂ to HfO₂, which should shift nothing, yet its vacuum step lies 0.26 ± 0.05 V from that of the stack with no layer, for an unknown cause. So the zero of these shifts is unsure by about that much, and those from the blank were mostly more negative than the measured ones.", "threshold_shift_of_all_cells_V": {"mean": -0.508, "standard_error": 0.069, "cells": 127, "mean_from_the_stack_with_no_layer": -0.242}, "r2SCAN": {"vacuum_step_hafnia_less_silica_eV": -0.033, "slab_gap_eV": 3.567, "highest_filled_state_shares": {"O": 0.94, "Si": 0.02, "Hf": 0.03, "Nd": 0.02}, "lowest_empty_state_shares": {"O": 0.53, "Si": 0.44, "Hf": 0.0, "Nd": 0.02}, "threshold_shift_V": -1.895, "largest_force_left_eV_per_angstrom": 0.102, "dopants": {"Nd": {"effective_coordination_number": 5.5, "oxygen_bond_angstrom": 2.388, "share_of_its_oxygens_on_Si": 0.46, "share_of_its_oxygens_on_Hf": 0.69}}, "Si_O_Si_bridges": 40, "oxygens_on_one_Si": 15, "O_O_bonds": 0}, "structure_from_the_learned_potentials": {"cell_angstrom": [10.5, 10.5, 29.0], "elements": "O O O O Si O O Si Si Si O O Si O O O O Si Si O O O O O Si Si O Si O O O O O Si Si Si O Si Si Si Si O O O O O O Si O O O O O O O O O O Si Si Si O O Si O O Si O O O Si O O O O O Hf O O Hf O O O O Hf O O O O O O O Hf O Hf O Hf O O Hf O O Hf Hf Hf Hf O Hf Hf O O Hf O O Hf O O O O O O Hf Hf O Hf O O O O O Hf Hf Hf O O Hf O Hf O O Hf O O O O Nd O O O Nd O O O Nd Nd O Nd O Nd O Nd Nd O O", "tags": "10110100000110001001000101100101011111111000110110010101111011101001000121111222212212211111221112221112111221121212212121112112121222221221122211111111111111111111", "positions_angstrom": [[2.603, 7.027, 9.694], [8.428, 9.501, 7.194], [1.148, 2.438, 9.406], [0.409, 5.605, 13.249], [6.46, 1.243, 5.717], [7.359, 6.432, 11.068], [7.334, 5.438, 5.434], [0.918, 10.482, 6.232], [5.293, 10.36, 7.962], [8.407, 6.592, 5.893], [3.147, 2.494, 5.8], [8.989, 4.555, 11.951], [6.622, 7.862, 10.709], [2.041, 4.934, 5.771], [6.105, 4.55, 7.684], [6.341, 0.931, 7.31], [5.061, 0.181, 9.547], [0.314, 2.493, 8.044], [7.405, 8.448, 7.889], [1.671, 9.721, 10.146], [0.814, 1.424, 6.954], [8.409, 8.034, 5.062], [5.873, 8.886, 7.501], [4.493, 5.105, 9.958], [0.693, 5.272, 6.638], [4.774, 1.517, 10.458], [5.417, 1.233, 11.897], [3.574, 0.929, 5.846], [9.287, 2.164, 8.437], [5.301, 2.755, 9.513], [3.861, 0.274, 7.321], [2.763, 9.674, 12.58], [2.281, 0.068, 5.334], [0.567, 9.351, 9.026], [1.74, 9.034, 16.497], [0.098, 4.872, 11.843], [8.193, 6.536, 13.652], [1.074, 6.633, 9.394], [8.947, 1.103, 9.572], [7.722, 5.578, 12.412], [1.417, 9.934, 11.791], [7.872, 6.982, 7.385], [10.147, 10.115, 5.283], [5.003, 0.852, 5.048], [6.296, 8.647, 12.045], [0.058, 7.882, 9.394], [0.218, 3.897, 7.303], [5.646, 1.387, 13.545], [0.933, 1.054, 11.716], [9.927, 5.966, 5.867], [1.153, 6.205, 7.866], [5.223, 7.575, 9.87], [7.592, 0.254, 5.057], [3.056, 5.999, 17.965], [3.555, 4.084, 7.811], [6.426, 4.828, 13.044], [3.246, 2.056, 10.859], [4.415, 2.338, 14.03], [1.649, 2.276, 10.938], [6.264, 4.364, 6.052], [4.019, 6.636, 10.348], [9.819, 10.328, 9.363], [0.439, 5.61, 10.449], [4.898, 4.13, 8.725], [8.151, 1.368, 10.842], [6.743, 2.852, 5.603], [3.355, 4.049, 6.186], [1.189, 3.605, 11.76], [0.94, 9.397, 7.436], [4.732, 4.597, 5.497], [8.635, 9.6, 5.585], [7.516, 8.574, 9.506], [4.602, 9.556, 22.137], [5.942, 5.639, 18.464], [8.884, 2.872, 18.356], [10.374, 2.322, 14.186], [0.074, 4.158, 14.864], [7.371, 0.809, 23.897], [2.073, 9.554, 21.931], [0.831, 2.556, 23.519], [7.37, 7.812, 23.908], [2.565, 7.933, 15.594], [7.37, 4.304, 23.903], [4.927, 4.31, 23.945], [6.876, 9.898, 15.984], [4.927, 7.804, 23.948], [4.606, 2.558, 22.132], [8.1, 4.384, 20.317], [8.602, 0.786, 20.282], [3.49, 4.529, 20.185], [0.64, 4.818, 19.199], [7.119, 1.942, 13.746], [6.076, 2.556, 23.526], [9.849, 9.555, 22.14], [4.4, 4.252, 18.369], [5.776, 2.862, 18.867], [7.533, 2.469, 19.816], [4.929, 0.808, 23.948], [7.322, 6.064, 21.948], [6.074, 9.556, 23.529], [0.189, 9.981, 18.934], [2.588, 9.165, 17.889], [9.906, 4.496, 17.731], [0.826, 6.056, 23.522], [4.6, 1.062, 18.75], [1.893, 9.396, 19.833], [0.207, 8.417, 16.66], [3.488, 7.806, 22.417], [6.07, 6.057, 23.529], [4.238, 6.194, 14.464], [5.557, 10.464, 14.416], [8.735, 7.808, 22.43], [0.787, 7.591, 19.634], [7.32, 9.558, 21.944], [7.375, 6.225, 19.767], [4.605, 6.058, 22.129], [10.183, 4.31, 23.95], [7.641, 1.051, 16.629], [2.124, 7.809, 23.895], [3.459, 2.424, 17.786], [9.851, 6.06, 22.136], [2.06, 5.984, 19.828], [9.756, 8.132, 18.466], [6.146, 7.972, 19.751], [3.491, 4.307, 22.414], [0.743, 5.67, 16.214], [8.542, 9.592, 14.819], [2.077, 2.559, 21.931], [3.247, 7.81, 20.235], [2.124, 4.303, 23.888], [7.313, 9.628, 19.86], [3.493, 0.806, 22.414], [8.739, 4.308, 22.429], [10.184, 0.808, 23.948], [9.853, 2.56, 22.136], [0.829, 9.554, 23.521], [8.624, 7.912, 20.284], [8.741, 0.807, 22.426], [2.124, 0.804, 23.885], [8.774, 6.275, 18.219], [2.784, 5.777, 15.878], [2.075, 6.063, 21.935], [10.182, 7.804, 23.952], [7.326, 2.562, 21.942], [0.514, 3.063, 16.656], [4.075, 4.483, 12.921], [5.242, 10.178, 17.484], [4.438, 4.556, 16.369], [3.264, 0.443, 20.085], [9.742, 0.981, 17.209], [0.108, 9.266, 12.492], [6.164, 7.876, 16.019], [3.832, 6.616, 11.928], [6.631, 5.6, 15.498], [2.66, 2.054, 15.644], [8.842, 4.632, 15.804], [4.694, 7.877, 18.022], [1.501, 0.003, 15.872], [4.457, 8.407, 13.501], [6.122, 0.713, 19.997], [9.001, 0.905, 13.149], [9.991, 7.835, 14.287], [2.27, 4.174, 14.661], [8.111, 9.299, 17.982]]}, "structure_after_r2SCAN": {"cell_angstrom": [10.5, 10.5, 29.0], "elements": "O O O O Si O O Si Si Si O O Si O O O O Si Si O O O O O Si Si O Si O O O O O Si Si Si O Si Si Si Si O O O O O O Si O O O O O O O O O O Si Si Si O O Si O O Si O O O Si O O O O O Hf O O Hf O O O O Hf O O O O O O O Hf O Hf O Hf O O Hf O O Hf Hf Hf Hf O Hf Hf O O Hf O O Hf O O O O O O Hf Hf O Hf O O O O O Hf Hf Hf O O Hf O Hf O O Hf O O O O Nd O O O Nd O O O Nd Nd O Nd O Nd O Nd Nd O O", "tags": "10110100000110001001000101100101011111111000110110010101111011101001000121111222212212211111221112221112111221121212212121112112121222221221122211111111111111111111", "positions_angstrom": [[2.862, 7.125, 9.487], [8.428, 9.501, 7.194], [1.165, 2.438, 9.409], [0.796, 5.748, 13.117], [6.46, 1.243, 5.717], [7.626, 6.469, 11.016], [7.334, 5.438, 5.434], [0.918, 10.482, 6.232], [5.293, 10.36, 7.962], [8.407, 6.592, 5.893], [3.147, 2.494, 5.8], [9.324, 4.689, 11.862], [6.853, 7.872, 10.678], [2.041, 4.934, 5.771], [6.105, 4.55, 7.684], [6.341, 0.931, 7.31], [5.11, 0.167, 9.543], [0.314, 2.493, 8.044], [7.405, 8.448, 7.889], [1.866, 9.827, 10.044], [0.814, 1.424, 6.954], [8.409, 8.034, 5.062], [5.873, 8.886, 7.501], [4.56, 5.102, 9.988], [0.693, 5.272, 6.638], [4.887, 1.525, 10.434], [5.652, 1.294, 11.809], [3.574, 0.929, 5.846], [9.287, 2.164, 8.437], [5.369, 2.75, 9.447], [3.861, 0.274, 7.321], [3.208, 9.855, 12.332], [2.281, 0.068, 5.334], [0.683, 9.388, 9.045], [2.468, 9.452, 16.227], [0.422, 4.949, 11.777], [8.63, 6.737, 13.54], [1.314, 6.7, 9.351], [9.099, 1.132, 9.64], [8.12, 5.722, 12.378], [1.768, 9.979, 11.71], [7.872, 6.982, 7.385], [10.147, 10.115, 5.283], [5.003, 0.852, 5.048], [6.591, 8.71, 11.98], [0.27, 7.912, 9.501], [0.218, 3.897, 7.303], [6.069, 1.51, 13.415], [1.138, 1.056, 11.722], [9.927, 5.966, 5.867], [1.153, 6.205, 7.866], [5.468, 7.516, 9.851], [7.592, 0.254, 5.057], [3.784, 6.396, 17.69], [3.555, 4.084, 7.811], [6.905, 4.941, 13.101], [3.371, 2.07, 10.8], [4.928, 2.565, 13.907], [1.787, 2.295, 10.909], [6.264, 4.364, 6.052], [4.178, 6.692, 10.315], [9.916, 10.334, 9.362], [0.871, 5.587, 10.389], [4.898, 4.13, 8.725], [8.509, 1.433, 11.006], [6.743, 2.852, 5.603], [3.355, 4.049, 6.186], [1.343, 3.581, 11.789], [0.94, 9.397, 7.436], [4.732, 4.597, 5.497], [8.635, 9.6, 5.585], [7.663, 8.632, 9.469], [5.414, 9.974, 21.834], [6.711, 6.011, 18.112], [9.643, 3.183, 18.067], [10.746, 2.43, 14.4], [0.654, 4.342, 14.748], [8.183, 1.228, 23.594], [2.885, 9.972, 21.628], [1.643, 2.974, 23.216], [8.183, 8.23, 23.606], [3.215, 8.293, 15.321], [8.183, 4.723, 23.6], [5.74, 4.728, 23.643], [7.527, 10.159, 15.823], [5.74, 8.222, 23.645], [5.419, 2.976, 21.829], [8.942, 4.807, 19.953], [9.366, 1.154, 19.973], [4.272, 4.965, 19.907], [1.38, 5.247, 18.988], [7.569, 1.985, 13.504], [6.888, 2.975, 23.223], [10.662, 9.974, 21.837], [5.158, 4.612, 18.125], [6.584, 3.26, 18.577], [8.325, 2.857, 19.553], [5.741, 1.227, 23.645], [8.134, 6.483, 21.645], [6.887, 9.974, 23.226], [1.005, 10.435, 18.585], [3.373, 9.515, 17.598], [10.567, 4.901, 17.601], [1.638, 6.475, 23.219], [5.427, 1.452, 18.588], [2.668, 9.828, 19.538], [0.93, 8.852, 16.374], [4.3, 8.224, 22.114], [6.883, 6.475, 23.226], [4.873, 6.517, 14.316], [5.965, 10.629, 14.354], [9.547, 8.226, 22.128], [1.552, 8.04, 19.395], [8.133, 9.976, 21.641], [8.156, 6.65, 19.46], [5.417, 6.477, 21.826], [10.995, 4.728, 23.647], [8.321, 1.369, 16.235], [2.936, 8.228, 23.592], [4.217, 2.776, 17.684], [10.663, 6.478, 21.833], [2.811, 6.417, 19.561], [10.529, 8.62, 18.221], [6.914, 8.324, 19.517], [4.303, 4.726, 22.111], [1.333, 6.089, 15.912], [9.102, 9.689, 14.643], [2.89, 2.977, 21.628], [4.033, 8.227, 19.936], [2.936, 4.722, 23.585], [7.992, 10.044, 19.561], [4.305, 1.225, 22.111], [9.551, 4.727, 22.126], [10.996, 1.226, 23.646], [10.666, 2.978, 21.833], [1.642, 9.972, 23.218], [9.382, 8.358, 19.989], [9.553, 1.226, 22.123], [2.936, 1.223, 23.582], [9.551, 6.742, 17.936], [3.387, 6.133, 15.669], [2.887, 6.481, 21.632], [10.994, 8.223, 23.65], [8.139, 2.98, 21.639], [1.297, 3.506, 16.542], [4.64, 4.726, 12.886], [6.156, 10.439, 17.54], [5.008, 4.777, 16.116], [4.051, 0.852, 19.849], [10.456, 1.412, 16.824], [0.587, 9.211, 12.493], [6.783, 8.138, 15.923], [3.957, 6.76, 11.883], [7.187, 5.924, 15.389], [3.371, 2.515, 15.623], [9.486, 4.961, 15.681], [5.408, 8.202, 17.855], [2.31, 0.45, 15.661], [4.821, 8.677, 13.388], [6.887, 1.188, 19.894], [9.497, 0.975, 13.184], [10.525, 7.853, 14.27], [2.853, 4.491, 14.452], [8.878, 9.728, 17.71]]}, "notes_on_the_results": {"known_limit": "Where our DFT code holds a lanthanide's 4f shell in the core, it uses pslibrary's PAW files with an added f projector. That projector was set by agreement with VASP, so a repeat in VASP isn't wholly independent. "}, "run_times": ["melt and quench of 2 cells with the learned potential PET-MAD, 64 runs (164 atoms): 2,869 to 5,592 s each on 4 vCPUs (AMD EPYC, Intel Xeon).", "r²SCAN relaxation in our DFT code, 127 runs (164 atoms): 146 to 1,504 s each on 16 vCPUs (AMD EPYC, Intel Xeon).", "HSE06 single point in our DFT code, 4 runs (164 atoms): 504 to 680 s each on 16 vCPUs (AMD EPYC, Intel Xeon)."]}